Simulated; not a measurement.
{"formula": "In2SiF6", "space_group": "Fmmm", "property": "lattice thermal conductivity", "of": {"temperature_K": 600}, "method": {"name": "the phonons' Boltzmann equation by relaxation times, with three-phonon and isotope scattering, and wave-like tunnelling between branches, on forces from r²SCAN+rVV10", "program": "The DFT code and phono3py 4.13, with our own scripts for the force constants", "known_error": "In our tests near 300 K, some in PBEsol, crystals that were too anharmonic for this method or had imaginary modes came out at 0.3 to 4 times the measured value."}, "notes": ["The crystal is taken as perfectly ordered, and any mixing of its elements on one kind of site, as in a solid solution, would usually lower the conductivity, and greatly if their masses differ widely.", "An element's sites are numbered in the order in which the structure lists them.", "Wavevectors q are in the reciprocal axes of the conventional cell.", "The remaining notes are on the crystal's structure and ground state.", "The gap of a halide in r²SCAN+rVV10 is typically 25 to 35% too narrow, by our tests."], "caution": "Some of these results are doubtful; see the notes after them.", "values": {"conductivity_W_per_m_K": null}, "structure": {"cell": {"a": 6.041, "b": 7.084, "c": 13.273}, "sites": [["In", "8i", 0, 0, 0.3417], ["Si", "4a", 0, 0, 0], ["F", "8g", 0.2837, 0, 0], ["F", "16m", 0, 0.1666, 0.0906]], "relaxed_in": "r²SCAN+rVV10", "starting_structure": "a guess, made by putting other elements into another crystal's structure, and relaxing or resizing it with learned potentials"}, "ground_state": {"method": "r²SCAN+rVV10", "program": "dft", "energy_above_hull_meV_per_atom": 0, "magnetic_order": "none"}, "notes_on_the_results": {"notes": ["The conductivity isn't settled, since the fitted force constants give imaginary phonons, among them a long sound wave of 7i cm⁻¹ at q = (1/6, 0, 0) (in the Brillouin zone of Fmmm), moving the atoms mostly along c, with 60% of its kinetic energy on In and 33% on F (22% on F2 and 11% on F1), which may be the fit's error or a real instability.", "With the imaginary modes simply left out, phono3py gives 0.75 W/(m K) at 600 K, as a mean over directions, with principal values from 0.43 to 0.92. That is by relaxation times and tunnelling, and without four-phonon scattering. It may be far off, and counts as no value. In our test in DFT, five real crystals with modes of up to 110i cm⁻¹ came out at 0.3 to 1.9 times their measured conductivities.", "In its harmonic spectrum, by frozen waves, a mode at Γ or on the zone's boundary is too soft, beside the calculation's noise, to be sure of its frequency or that it's real.", "The remaining notes are on the crystal's structure and ground state.", "The crystal's relaxation began in space group C2/m with 9 atoms in the primitive cell, and ended within 0.03 Å of the higher symmetry of space group Fmmm."]}, "run_times": {"this_property": ["Drawing of randomly displaced supercells: 2 s on 4 vCPUs (AMD EPYC).", "r²SCAN+rVV10 single point, 62 runs: from 6 s (27 atoms, 18 k-points) to 12 s (45 atoms, 2×2×2 k-mesh) on 16 vCPUs (AMD EPYC), summing to 9.3 min.", "r²SCAN+rVV10 single point, 74 runs: from 5 s (27 atoms, 2×2×2 k-mesh) to 18 s (36 atoms, 2×2×2 k-mesh) on 4 vCPUs (AMD EPYC), summing to 14 min.", "r²SCAN DFPT permittivity and Born charges with their ground state (9 atoms, 72 k-points, further k-points of its own for the field's response): 28 s on 16 vCPUs (AMD EPYC).", "phono3py, harmonic phonons, after a fit of force constants to given forces (9 atoms, 1,260 q-points): 26 s on 16 vCPUs (Intel Xeon).", "phono3py, phonon Boltzmann transport by relaxation times with three-phonon scattering, after a fit of force constants to given forces (9 atoms, 1,260 q-points): 2.3 min on 16 vCPUs (Intel Xeon).", "Together these used 4.3 vCPU-hours."]}}